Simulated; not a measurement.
{"formula": "La2AuGa7", "space_group": "P4mm", "property": "optical response and colour of a metal", "method": {"name": "r²SCAN", "program": "dft", "known_error": "In our tests on 21 metals, its reflectance near 633 nm missed the measured one by 4 percentage points in the median, but by 19 to 28 in copper, TiN and AuAl₂, and in an earlier test by 38 in VN."}, "notes": ["The spectrum is that of independent particles, without local fields or spin–orbit coupling. The free electrons' damping isn't calculated, but taken as 0.1 eV. The transitions between bands are smeared by 0.1 eV, and their lifetimes, which would smooth peaks and dips, are left out.", "A reflectance is a flat surface's at normal incidence, and the colour is that of its mirror reflection in daylight. They and ε are means over polarisations. The film is free-standing and has that mean ε, and the sunlight is AM1.5G. The sphere is far smaller than the wavelength, and a value for a range is a mean over photon energy.", "r²SCAN misplaces the f levels of La, so the transitions from or to them are unreliable.", "The lowest plasmon is taken as the first energy at which ε₁ rises through zero with an ε₂ under 2, or under 5 if that zero is sharp. The strongest peak of energy loss can lie far higher. Over 8 eV ε₁ often grazes zero, so the plasmon can be many eV wide, and another zero could have counted. Its energy hasn't been tested against measurement."], "values": {"unscreened_plasma_energy_of_free_electrons_eV": 3.26, "least_unscreened_plasma_energy_over_polarisations_eV": 2.57, "polarisation_of_plasmon_and_onset": "across c", "lowest_plasmon_eV": 13.66, "interband_onset_eV": null, "reflectance_percent": {"450 nm": 61, "550 nm": 59, "633 nm": 62, "650 nm": 62}, "permittivity_at_633_nm": {"ε1": -4.5, "ε2": 27}, "interband_ε2": {"0.5 eV": 84, "0.75 eV": 60, "1 eV": 49, "1.25 eV": 36, "1.5 eV": 33, "2 eV": 26, "3 eV": 17, "5 eV": 6.7}, "plasmonic_quality_−ε1/ε2_at_633_nm": 0.17, "colour_CIELAB": {"L*": 82, "a*": 2, "b*": -1, "C*": 2}, "sunlight_absorbed_by_an_opaque_piece_percent": 35, "daylight_through_a_10_nm_film_percent": 17, "width_of_hyperbolic_range_eV": 0.0, "absorption_of_a_small_sphere_in_water_um2_per_um3": {"400 to 700 nm": 12, "700 to 1350 nm": 4.0}, "mean_interband_ε2_from_800_to_2500_nm": 49}, "structure": {"cell": {"a": 4.426, "c": 10.451}, "sites": [["La", "1a", 0, 0, 0], ["La", "1b", 0.5, 0.5, 0.4984], ["Au", "1a", 0, 0, 0.3691], ["Ga", "1a", 0, 0, 0.6095], ["Ga", "1b", 0.5, 0.5, 0.1098], ["Ga", "1b", 0.5, 0.5, 0.8736], ["Ga", "2c", 0.5, 0, 0.243], ["Ga", "2c", 0.5, 0, 0.7443]], "relaxed_in": "r²SCAN", "starting_structure": "a calculated one from the Materials Project"}, "ground_state": {"method": "r²SCAN", "program": "dft", "energy_above_hull_meV_per_atom": 0, "magnetic_order": "none"}, "notes_on_the_results": {"notes": ["The free electrons' plasma energy is 3.26 eV (3.6 across c and 2.6 along c). The plasmon is given for light polarised across c, where the crystal conducts best. With the transitions between bands, the lowest plasmon lies at 13.66 eV, where that polarisation's ε₁ rises through zero and ε₂, with the free electrons' part, is 0.33.", "For light polarised across c, the ε₂ of the transitions between bands is already over 1 at 0.3 eV, the lowest energy that is looked at, so no onset is given. A clear window, in which it stays under 1 just above the plasmon, is looked for only where the plasmon lies under 5 eV.", "At 633 nm, by axis, ε is −7.0 + 26i across c and 0.41 + 28i along c. Depending on the polarisation, it reflects 63% across c and 59% along c, a contrast of 5 points by the unrounded values.", "The absorption of a small sphere of it in water has no strong, clear peak between 0.5 and 5 eV, but rises to 75 μm² per μm³ by 5 eV. The sphere's plasmon needs ε₁ near −3.5 and a small ε₂.", "From 0.61 eV to 2.01 eV, ε₁ is negative for one polarisation and positive for another. But to count as hyperbolic it has to be larger in size than ε₂ in both, and no such range is 0.05 eV wide. Within that stretch it comes nearest at 0.88 eV, where ε is −24 + 59i across c and 12 + 47i along c."]}, "run_times": {"this_property": ["r²SCAN single point with independent-particle optics (10 atoms, 294 k-points, 83 empty bands, k·p interpolation between the k-points): 55 min on 4 vCPUs (AMD EPYC)."]}}